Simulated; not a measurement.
{"title": "GaCH₃(g) → GaCH₃*, on H-covered GaN(000-1)", "sort": "adsorption of a growth species", "process": "epitaxy on GaN from the vapour, or its doping, pretreatment or contamination", "equation": "GaCH₃(g) → GaCH₃*", "surface": "H-covered GaN(000-1): the face that ends in N. Three top atoms in four bear H. In the equation, * marks a group on the surface.", "molecules": ["monomethylgallium"], "series": [{"series": "adsorption of a growth species, as the face changes (reaction: GaCH₃(g) → GaCH₃*; crystal: GaN; cover: H)", "what_changes": "the face", "here": "(000-1), with one top atom in four uncovered"}, {"series": "adsorption of a growth species, as the reaction changes (crystal: GaN; face: (000-1); cover: H; with one top atom in four uncovered)", "what_changes": "the reaction", "here": "GaCH₃(g) → GaCH₃*"}, {"series": "adsorption of a growth species, as the crystal changes (reaction: GaCH₃(g) → GaCH₃*; face: (000-1); cover: H; with one top atom in four uncovered)", "what_changes": "the crystal", "here": "GaN"}], "method": {"slab": "The slab has 8 atomic layers, and was built at the bulk's r²SCAN+rVV10 lattice constants. Its lowest two layers are held, as is the underside's ending of H on three dangling bonds in four and NH₃ on the fourth. The top's reconstruction and cover were chosen, and weren't tested against others. For this record DFT relaxed all but the 45 held atoms of the slab's 126 (Ga₄₈N₅₁H₂₇), in a periodic cell of 11.01 by 11.01 Å at 120° (1.05 nm²) that is 27.5 Å high.", "dft": "Plane-wave PAW DFT in our DFT code, with a cutoff of 510 eV (around which the plane waves fade out), a 2×2 mesh of k-points shifted from Γ by 0.5 and 0.5 of a step, Gaussian smearing of 0.02 eV and a dipole correction. Each gas is one molecule in a box, at the same cutoff. Structures were converged on r²SCAN+rVV10's own forces, to 0.03 eV/Å unless a doubt says otherwise, by our optimiser, in which a learned potential only chooses the next point. Each energy is then a single point with a search for lower electronic states, magnetic ones included. The values in HSE06-D3(BJ), rev-vdW-DF2, RPBE and ωB97M-V are such single points on r²SCAN+rVV10's structures, and not those methods' own minima or saddles. RPBE has no dispersion term, so can put a state that dispersion binds, as it does a large adsorbed molecule, far too high.", "search": "Where a state's sites or forms were searched, that was done with the potential PET-MAD (PET-MAD-S 1.6, learned from r²SCAN without spin), with D3(BJ) added. DFT relaxed the lowest few, and its lowest is given, passing over any that were seen to have split or swapped atoms. A lower form may exist."}, "known_errors": ["This sort of step hasn't been checked against measurements. Where 17 of our saddles' energies from the gas were set against experiments, mostly for small molecules on silicon and metals, r²SCAN+rVV10 was off by 0.38 eV on average (70% of their mean size), and too low in 16. On the same structures the error was 0.30 eV (55%) in rev-vdW-DF2, 0.28 eV (51%) in RPBE.", "On our structures, mostly of non-metals, VASP's single points repeated 133 of r²SCAN+rVV10's barriers to 0.008 eV on average (1% of their mean size), and 159 reaction energies to 0.012 eV (1%). A finer k-mesh moved such values by under 0.01 eV on average (under 1%), and by 0.17 eV at most.", "Energies are electronic ones, extrapolated to no smearing, with no zero-point, thermal or entropy terms and no spin–orbit coupling. They hold for this slab and coverage, and the slab's size wasn't varied for this case."], "values": [{"quantity": "adsorption energy", "definition": "The energy with the molecule in the lowest place that was found, less that of the surface and the molecule apart, so it's negative where it binds. No path from the gas was calculated. Forms in which it takes a covering atom from the surface, which can lie lower, were passed over.", "eV": {"r²SCAN+rVV10": -1.35, "HSE06-D3(BJ)": -1.42, "rev-vdW-DF2": -1.12, "RPBE": -0.45, "ωB97M-V": -1.24}, "agreement": "The slab's 4 methods with dispersion agree on the sign, and span 0.30 eV, or 22% of r²SCAN+rVV10's value. RPBE, without dispersion, has the same sign as r²SCAN+rVV10."}], "states": {"about": "All of these are r²SCAN+rVV10's, unless a key names another method. An atom's number is its place in the cell, and a bonded neighbour is any atom within about 1.3 times the sum of the covalent radii, which at a saddle can be a mere contact. A slab's gap and edges are those of the whole thin slab at its k-points, surface states and underside included, so they aren't the material's own. Those points omit Γ, so they can overstate even the slab's gap, and serve only to compare states. Where a molecule has no bound empty level, its LUMO is a state of its box. The dipole is the whole cell's, and is positive where its positive end is on top.", "each": [{"state": "the surface", "formula": "Ga₄₈N₅₁H₂₇", "forms_relaxed_by_dft": 1, "gap_eV": {"r²SCAN+rVV10": 3.1, "HSE06-D3(BJ)": 3.84}, "band_edges_from_the_vacuum_eV": {"r²SCAN+rVV10": {"highest_filled": -4.45, "lowest_empty": -1.35}, "HSE06-D3(BJ)": {"highest_filled": -4.94, "lowest_empty": -1.1}}, "dipole_e_Å": 0.12}, {"state": "GaCH₃ in the gas", "formula": "GaCH₃", "bonded_neighbours_Å": {"Ga1": "C2 2.02", "C2": "H5 1.10, H3 1.10, H4 1.10, Ga1 2.02"}, "bader_charges_e": {"Ga1": 0.51, "C2": -0.47}, "homo_lumo_gap_eV": {"r²SCAN+rVV10": 3.1, "HSE06-D3(BJ)": 3.63}}, {"state": "GaCH₃ on the surface", "formula": "Ga₄₉CH₃₀N₅₁", "forms_relaxed_by_dft": 4, "bonded_neighbours_Å": {"Ga127": "C128 2.06, N10 2.12", "C128": "H129 1.09, H131 1.10, H130 1.10, Ga127 2.06"}, "bader_charges_e": {"Ga127": 0.48, "C128": -0.41}, "gap_eV": {"r²SCAN+rVV10": 2.0, "HSE06-D3(BJ)": 2.57}, "band_edges_from_the_vacuum_eV": {"r²SCAN+rVV10": {"highest_filled": -4.19, "lowest_empty": -2.19}, "HSE06-D3(BJ)": {"highest_filled": -4.43, "lowest_empty": -1.86}}, "dipole_e_Å": -0.47, "positions_Å": "N10 1.84 6.36 16.71; Ga127 2.21 6.22 18.80; C128 0.45 7.01 19.50; H129 0.40 6.91 20.59; H130 0.38 8.08 19.27; H131 -0.45 6.52 19.09"}]}, "run_times": ["relaxations with the learned potential PET-MAD and D3(BJ) (131 atoms): 144 s on 8 vCPUs (AMD EPYC).", "r²SCAN+rVV10 relaxation in our DFT code, with the learned potential PET-MAD choosing the steps, 5 runs (126 to 131 atoms): 66 to 332 s each on 16 vCPUs (AMD EPYC, Intel Xeon).", "r²SCAN+rVV10 single point in our DFT code, with a search for lower electronic states, 5 runs (126 to 131 atoms): 190 to 575 s each on 16 vCPUs (AMD EPYC, Intel Xeon).", "rev-vdW-DF2 single point in our DFT code, with a search for lower electronic states, 2 runs (126 to 131 atoms): 237 to 297 s each on 16 vCPUs (Intel Xeon).", "RPBE single point in our DFT code, with a search for lower electronic states, 2 runs (126 to 131 atoms): 110 to 185 s each on 16 vCPUs (Intel Xeon).", "HSE06-D3(BJ) single point in our DFT code, with a search for lower electronic states, 2 runs (126 to 131 atoms): 1,388 to 1,760 s each on 16 vCPUs (AMD EPYC 9755, Intel Xeon).", "ωB97M-V single point in our DFT code, with a search for lower electronic states, 2 runs (126 to 131 atoms): 2,398 to 2,950 s each on 16 vCPUs (AMD EPYC).", "r²SCAN+rVV10 relaxation of a molecule in our DFT code, with the learned potential PET-MAD choosing the steps (5 atoms): 16 s on 8 vCPUs (AMD EPYC).", "r²SCAN+rVV10 single point of a molecule in our DFT code, with a search for lower electronic states (5 atoms): 24 s on 8 vCPUs (AMD EPYC).", "rev-vdW-DF2 single point of a molecule in our DFT code, with a search for lower electronic states (5 atoms): 12 s on 8 vCPUs (AMD EPYC).", "RPBE single point of a molecule in our DFT code, with a search for lower electronic states (5 atoms): 10 s on 8 vCPUs (AMD EPYC).", "HSE06-D3(BJ) single point of a molecule in our DFT code, with a search for lower electronic states (5 atoms): 21 s on 8 vCPUs (AMD EPYC).", "ωB97M-V single point of a molecule in our DFT code, with a search for lower electronic states (5 atoms): 65 s on 8 vCPUs (AMD EPYC)."]}